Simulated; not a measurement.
{"title": "A matched pair for the selective deposition of Ru: Ru(EtCp)₂, with BuSH as the inhibitor, on oxidised Cu and on SiOCH", "precursor": "Ru(EtCp)₂ [bis(ethylcyclopentadienyl)ruthenium]", "inhibitor": "BuSH [butanethiol]", "co-reactant": "H₂ [hydrogen]", "series": ["Selective deposition: Ru(EtCp)₂ [bis(ethylcyclopentadienyl)ruthenium], after BuSH [butanethiol], on two surfaces. The first is each member in turn, and the second is methylated amorphous SiO₂ (a model of SiOCH), with 2.8 Si–CH₃ and 1.4 OH per nm²", "Selective deposition: Ru(EtCp)₂ [bis(ethylcyclopentadienyl)ruthenium], after each inhibitor, on two surfaces. The first is Cu₂O(100) with 5.6 bridging OH per nm² (a model of copper's native oxide), and the second is methylated amorphous SiO₂ (a model of SiOCH), with 2.8 Si–CH₃ and 1.4 OH per nm²"], "method": "Plane-wave PAW DFT, on periodic slabs. Learned potentials quenched any glass and proposed the poses and paths, and r²SCAN+rVV10 refined the lowest, so it gives the structures, bond lengths and charges. The other functionals' energies are single points on those structures, with hybrids only where the slab has a gap. A lower pose or path may exist, and only a few sorts of first reaction were searched. On a layer those were up to three sorts at what is left of the surface, and one attack on the inhibitor.", "known_errors": "Such calculations failed our test of whether they predict a measured selectivity. A kinetic rule, which we fixed beforehand, turned their energies into a call of growth on one surface, on the other, or with no selectivity. It was right for 22 of 50 published cases (44%), where always saying “no selectivity” is right for 25. Of the 25 selective cases it got 6 and had 3 backwards, and it called 9 of the other 25 selective. Where all the functionals agreed it was right for 19 of 38. On 24 further cases it got 11, as does that same guess. This tests the slabs, the energies and that rule together, and says nothing of any one energy's accuracy. The simpler comparisons of rates that are given here weren't tested themselves, and neither they nor the methods' agreement should be read as a forecast of whether or where a film grows. Each surface is one small, ideal patch, which is taken to stay as it is. A rate is that of the most reactive site that was found, however scarce, so a face with few such sites can seem as reactive as one with many. Steps, grain boundaries, dirt, later reactions, the precursor's decomposition in the gas and the growth of nuclei are left out, so a ratio of first steps' rates isn't a film's selectivity. This method's transition states missed our check against measurements: r²SCAN+rVV10 put 18 of 19, mostly of small molecules on silicon and metals, lower against the gas than experiments do, and was off by 0.38 eV on average (76% of their mean size, or 3.7 decades in a rate at 250 °C), and rev-vdW-DF2 by 0.30 eV (59%). A second check judged r²SCAN+rVV10's mean errors by pass marks that we fixed beforehand. Its measurements are mostly of small molecules, and its desorptions mostly of weakly bound ones, near 200 K. The 55 free-energy barriers to desorption from metals were 22% off, mostly too high, which passes, but is no better than guessing one value for all (rev-vdW-DF2 was 30% off, mostly too low, and misses). Without Au and Ag r²SCAN+rVV10's error is 32%, which would miss. The 31 on bare oxides and graphite were 18% off, which passes (rev-vdW-DF2 was 29% off, and misses). The 20 prefactors of desorption were 1.5 decades off, mostly too high, which only just passes, but is no better than guessing one value for all. The 16 free-energy barriers to a first reaction on metals were 26% off, mostly too low, which misses (rev-vdW-DF2 was 26% off, mostly too low, and misses). The 14 free-energy barriers to a layer's decomposition on metals were 51% off, mostly too high, which misses, and is no better than guessing one value for all (rev-vdW-DF2 was 50% off, and misses). The worst was four times too high, in a perfect layer that left its fragments no free site, and 3 more layers gave no value. The 10 chances that a precursor reacts at a collision were 4.2 decades off, too high in 8, which misses, and is no better than guessing one value for all (rev-vdW-DF2 was 4.0 decades off, too high in 8, and misses). About half of those references are our estimates from the dose that saturates a face, whereas the calculation is for its best site. The 12 chances that H₂ or CH₄ reacts at a collision with a metal were 1.6 decades off, too high in 12, which passes (rev-vdW-DF2 was 1.0 decades off, too high in 10, and passes). The 43 full layers' densities were 27% off, which misses. On metals the outcome was right for 42 of 43 molecules that react on heating, and 18 of 27 that leave whole, which misses. Another 5 of its slowest cases hadn't ended. No rate was checked for a precursor of Mo, Ru or Hf, on a native oxide, or for any precursor on a layer. The SiOCH slab may not be in its lowest form. ", "definitions": "Energies are electronic ones, in eV, with no zero-point term. A binding energy, a top and a reaction energy count from the surface and the molecule apart, and are negative where they lie lower. A reaction's top is its highest saddle, or what stands in for one, and its products may lie higher still. Its barrier is that top above the whole molecule's bound state, as it's given. No barrier was searched between that state and the gas or a path's start, so the desorption barrier is taken as the binding's size. A reaction's values are those of the site where its path was followed, and its product may lie lower at another. A table of the fastest reaction's rates takes each method's own fastest at each temperature. But on a layer each reaction's way in from the gas was followed too, and gives the top where it's the harder step. A layer's loss counts from the intact layer, with any co-reactant apart. It's that of one of the better-held molecules, so a weaker one may go sooner, and the last ones later. A method that has no value for it is given r²SCAN+rVV10's in the fates. Those and the uptakes are a freshly dosed layer's, before any co-reactant. A star marks what is bound to the surface, and ·H a molecule or ligand that has taken up a hydrogen.", "rates": {"about": "Rates are by transition-state theory, from each named method's energies on r²SCAN+rVV10's structures, with a value for each temperature. The spread is the range of the methods' logarithms. rev-vdW-DF2 and optB88-vdW are close kin, so their agreement shows little. Gases are ideal, with their translation, rigid rotation, symmetry number and spin. Calculated vibrations are r²SCAN+rVV10's harmonic ones, of the whole molecule and of the surface's light atoms that it engages. A small imaginary one counts as real, and any under 50 cm⁻¹ is raised to that. Estimated vibrations come from a rule of ours, which turns a gas's rigid motions into soft vibrations and is fitted to calculated ones, so their prefactors are only typical ones. On 919 calculated states, most of them outside that fit, it misses the free energy's thermal part by 12% on average (about 13-fold in a rate at 280 °C), and by far more with bulky ligands, so it's shifted to match a like calculated state where there is one. For a bulky precursor that is bonded or reacting on an insulator's layer, that shift instead comes from fits of ours to how tightly its structure is held, made on about 4,000 calculated states. With each face left out in turn, they miss those states' thermal part by 5% on average (about threefold in a rate at 250 °C). They're less sure in the most crowded states, and at a top that is no saddle. Every site is taken to cover 0.2 nm², to match the calculated one, to ignore its neighbours and to trap each molecule that strikes it while it's empty. Desorption follows from that by detailed balance. “At once” marks a constant over kT/h, about 10¹³ s⁻¹, where this theory fails and no spread is given. A reaction's rate is how fast an unreacted site is converted for good, if that were its only reaction. A product can fall back until its by-product leaves, or until a further step uses it up, which is assumed to take a second. Only the time that a site spends unreacted is counted, so a rate can exceed that step's. A layer's group that leaves as a molecule counts as lost only once it's in the gas. The rate includes the wait for a molecule, so it can't exceed the collisions, and methods that all reach that limit may still differ on the barrier. Tunnelling, other conformers and a weakly bound molecule's free gliding are left out, so the spread isn't the whole error. These are single steps on an ideal face, and not rates of growth.", "celsius": [150, 250, 350], "pressures_Pa": {"precursor": 10, "inhibitor": 100, "co-reactant": 100}}, "surfaces": {"oxidised Cu": {"is": "Cu₂O(100) with 5.6 bridging OH per nm² (a model of copper's native oxide)", "note": "A real native oxide is disordered, can have Cu(II) at its top, and has the metal beneath it. This slab has none of those, and no Cu that lacks a bond.", "slab's_band_edges_from_the_vacuum_eV": {"r²SCAN+rVV10": {"highest_filled": -4.16, "lowest_empty": -3.0}, "HSE06-D3(BJ)": {"highest_filled": -4.9, "lowest_empty": -2.51}}}, "SiOCH": {"is": "methylated amorphous SiO₂ (a model of SiOCH), with 2.8 Si–CH₃ and 1.4 OH per nm²", "note": "This is one patch of 1.5 nm² of one glass, whose sites differ from each other and from other patches'. It has strained small rings, and hollows about 5 Å deep. Its methyls are all on top, where a real low-k film also has them inside, and often pores.", "slab's_band_edges_from_the_vacuum_eV": {"r²SCAN+rVV10": {"highest_filled": -7.73, "lowest_empty": -1.43}, "HSE06-D3(BJ)": {"highest_filled": -8.57, "lowest_empty": -1.24}}}}, "precursor_on_the_clean_surfaces": {"oxidised Cu": {"cell": "1.43 nm², 120 atoms before the gas, 1×1 k-points and 540 eV", "whole_molecule": {"held_by": "no bond or hydrogen bond, going by distances", "shortest_distances_Å": {"its H to the face's Cu": 2.47}, "bader_charge_of_the_bound_molecule_e": 0.0, "binding_energy_eV": {"r²SCAN+rVV10": -1.11, "rev-vdW-DF2": -0.87, "optB88-vdW": -1.17, "HSE06-D3(BJ)": -1.25, "spread": "0.38 eV (34%)"}, "vibrations": "calculated", "desorption": {"log10_prefactor_per_second_at_250_C": 17.7, "log10_rate_constant_per_second": {"r²SCAN+rVV10": [5.6, 8.0, 9.5], "rev-vdW-DF2": [8.5, 10.3, 11.5], "optB88-vdW": [5.0, 7.4, 9.1], "HSE06-D3(BJ)": [4.0, 6.6, 8.4], "spread": [4.5, 3.7, 3.1]}}}, "fastest_reaction_by_r²SCAN+rVV10_at_250_C": {"equation": "Ru(EtCp)₂ → C₁₄H₁₇Ru* + H*, by C–H scission, and then H₂O leaves to the gas, taking the face's OH with it", "doubts": ["Some of these results are doubtful; see the notes after them."], "sort": "scission of one of its C–H bonds", "lengths_at_its_top_Å": {"C–H, parting": 1.35, "H–O, forming": 1.3, "C–Cu, forming": 1.96}, "reaction_energy_with_the_by_product_in_the_gas_eV": {"r²SCAN+rVV10": -0.49, "rev-vdW-DF2": -0.3, "optB88-vdW": -0.46, "HSE06-D3(BJ)": -0.64, "spread": "0.34 eV (69%)"}, "desorption_barrier_of_the_by_product_eV": {"r²SCAN+rVV10": 0.57, "rev-vdW-DF2": 0.44, "optB88-vdW": 0.49, "HSE06-D3(BJ)": 0.45, "spread": "0.13 eV (23%)"}, "vibrations": "calculated", "log10_prefactor_per_second_at_250_C": 13.5, "notes_on_the_results": {"doubts": ["Its by-product was taken away and the rest relaxed. A short scan of any bond that held it met nothing harder than the reaction itself, but no saddle was searched for, so the rate is an upper limit.", "Its reaction energy is that of a lower form of the product, to which no way was calculated."]}}, "other_reactions": [{"equation": "O–H* + Ru(EtCp)₂ → O–Ru(EtCp)* + EtCpH", "r²SCAN+rVV10": {"reaction_energy_with_the_by_product_in_the_gas_eV": 1.41, "the_same_with_the_product_settled_to_a_lower_form_which_the_rates_do_not_use_eV": 1.22}}, {"equation": "Ru(EtCp)₂ → Ru(EtCp)* + EtCp*", "doubts": ["Some of these results are doubtful; see the notes after them."], "r²SCAN+rVV10": {"reaction_energy_eV": 1.58}, "notes_on_the_results": {"doubts": ["At 250 °C its product mostly falls back.", "Its saddle is very loose, or another motion's."]}}]}, "SiOCH": {"cell": "1.45 nm², 109 atoms before the gas, 1×1 k-points and 540 eV", "whole_molecule": {"held_by": "no bond or hydrogen bond, going by distances", "shortest_distances_Å": {"its C to the face's H": 2.1}, "bader_charge_of_the_bound_molecule_e": 0.03, "binding_energy_eV": {"r²SCAN+rVV10": -0.84, "rev-vdW-DF2": -0.77, "optB88-vdW": -1.1, "HSE06-D3(BJ)": -0.97, "ωB97M-V": -0.9, "spread": "0.33 eV (39%)"}, "vibrations": "calculated", "desorption": {"log10_prefactor_per_second_at_250_C": 17.3, "log10_rate_constant_per_second": {"r²SCAN+rVV10": [8.6, 10.3, 11.4], "rev-vdW-DF2": [9.3, 10.9, 11.9], "optB88-vdW": [5.5, 7.8, 9.3], "HSE06-D3(BJ)": [7.0, 9.0, 10.3], "ωB97M-V": [7.8, 9.6, 10.8], "spread": [3.8, 3.1, 2.6]}}}, "fastest_reaction_by_r²SCAN+rVV10_at_250_C": {"equation": "O–H* + Ru(EtCp)₂ → O–Ru(EtCp)* + EtCpH", "doubts": ["Some of these results are doubtful; see the notes after them."], "sort": "exchange of its EtCp with the face's O–H", "lengths_at_its_top_Å": {"O–H, parting": 1.24, "H–C, forming": 1.35, "Ru–O, forming": 2.17}, "reaction_energy_with_the_by_product_in_the_gas_eV": {"r²SCAN+rVV10": 1.98, "rev-vdW-DF2": 1.89, "optB88-vdW": 1.57, "HSE06-D3(BJ)": 1.96, "ωB97M-V": 2.02, "spread": "0.45 eV (23%)"}, "desorption_barrier_of_the_by_product_eV": {"r²SCAN+rVV10": 1.73, "rev-vdW-DF2": 1.62, "optB88-vdW": 1.71, "HSE06-D3(BJ)": 1.57, "ωB97M-V": 1.57, "spread": "0.16 eV (9%)"}, "vibrations": "calculated", "log10_prefactor_per_second_at_250_C": 12.2, "notes_on_the_results": {"doubts": ["A stretch of its way has no located saddle, and a higher one may lie there."]}}}}, "inhibitor_on_the_clean_surfaces": {"oxidised Cu": {"cell": "1.43 nm², 120 atoms before the gas, 1×1 k-points and 540 eV", "whole_molecule": {"held_by": "1 hydrogen bond between its S and the face's H and 1 hydrogen bond between its H and the face's O", "shortest_distances_Å": {"its S to the face's H": 2.3, "its H to the face's O": 2.15}, "bader_charge_of_the_bound_molecule_e": 0.01, "binding_energy_eV": {"r²SCAN+rVV10": -0.78, "rev-vdW-DF2": -0.67, "optB88-vdW": -0.83, "HSE06-D3(BJ)": -0.86, "spread": "0.19 eV (24%)"}, "vibrations": "calculated", "desorption": {"log10_prefactor_per_second_at_250_C": 17.3, "log10_rate_constant_per_second": {"r²SCAN+rVV10": [9.3, 10.8, 11.8], "rev-vdW-DF2": [10.6, 11.9, 12.7], "optB88-vdW": [8.6, 10.3, 11.4], "HSE06-D3(BJ)": [8.2, 10.0, 11.2], "spread": [2.4, 1.9, 1.5]}}}, "fastest_reaction_by_r²SCAN+rVV10_at_250_C": {"equation": "OH* + BuSH → SBu* + H₂O", "sort": "condensation of its S–H with the face's O–H group", "lengths_at_its_top_Å": {"S–H, parting": 1.42, "H–O, forming": 1.63, "Cu–S, forming": 2.21}, "reaction_energy_with_the_by_product_in_the_gas_eV": {"r²SCAN+rVV10": -1.26, "rev-vdW-DF2": -1.16, "optB88-vdW": -1.21, "HSE06-D3(BJ)": -1.45, "spread": "0.29 eV (23%)"}, "desorption_barrier_of_the_by_product_eV": "The products lie under 0.1 eV higher apart than where the path ended, which may be a strained state.", "vibrations": "calculated", "log10_prefactor_per_second_at_250_C": 12.5}, "other_reactions": [{"equation": "BuSH → SBu* + H*, by S–H scission", "doubts": ["Some of these results are doubtful; see the notes after them."], "r²SCAN+rVV10": {"reaction_energy_eV": -1.74}, "notes_on_the_results": {"doubts": ["Its reaction energy is that of a lower form of the product, to which no way was calculated."]}}]}, "SiOCH": {"cell": "1.45 nm², 109 atoms before the gas, 1×1 k-points and 540 eV", "whole_molecule": {"held_by": "1 hydrogen bond between its S and the face's H and 1 hydrogen bond between its H and the face's O", "shortest_distances_Å": {"its S to the face's H": 2.22, "its H to the face's O": 2.27}, "bader_charge_of_the_bound_molecule_e": 0.06, "binding_energy_eV": {"r²SCAN+rVV10": -0.76, "rev-vdW-DF2": -0.75, "optB88-vdW": -0.96, "HSE06-D3(BJ)": -0.87, "ωB97M-V": -0.77, "spread": "0.21 eV (28%)"}, "vibrations": "calculated", "desorption": {"log10_prefactor_per_second_at_250_C": 16.9, "log10_rate_constant_per_second": {"r²SCAN+rVV10": [9.3, 10.8, 11.7], "rev-vdW-DF2": [9.4, 10.8, 11.8], "optB88-vdW": [6.8, 8.8, 10.1], "HSE06-D3(BJ)": [7.9, 9.6, 10.8], "ωB97M-V": [9.1, 10.6, 11.6], "spread": [2.6, 2.0, 1.7]}}}, "fastest_reaction_by_r²SCAN+rVV10_at_250_C": {"equation": "OH* + BuSH → SBu* + H₂O", "sort": "condensation of its S–H with the face's O–H group", "lengths_at_its_top_Å": {"S–H, parting": 1.76, "Si–O, parting": 1.8, "H–O, forming": 1.11, "Si–S, forming": 2.4}, "reaction_energy_with_the_by_product_in_the_gas_eV": {"r²SCAN+rVV10": 0.29, "rev-vdW-DF2": 0.25, "optB88-vdW": 0.14, "HSE06-D3(BJ)": 0.13, "ωB97M-V": 0.24, "spread": "0.16 eV (55%)"}, "desorption_barrier_of_the_by_product_eV": {"r²SCAN+rVV10": 0.32, "rev-vdW-DF2": 0.26, "optB88-vdW": 0.31, "HSE06-D3(BJ)": 0.26, "ωB97M-V": 0.28, "spread": "0.06 eV (19%)"}, "vibrations": "calculated and estimated", "log10_prefactor_per_second_at_250_C": 11.5}, "other_reactions": [{"equation": "BuSH → SBu* + H*, by S–H scission, opening one of the face's Si–O bonds", "r²SCAN+rVV10": {"reaction_energy_eV": -0.4}, "notes_on_the_results": {"doubts": ["At 250 °C its product mostly falls back."]}}]}}, "inhibitor_layers": {"oxidised Cu": {"form": "a layer of C₄H₉S from BuSH, held by S–Cu bonds, in place of some of the face's OH (BuSH + OH* → C₄H₉S* + H₂O)", "molecules_in_the_cell": 8, "molecules_per_nm2": 5.6, "height_Å": 5.9, "bonds_to_the_face": {"S–Cu": {"for_each_molecule": 2.0, "mean_Å": 2.13}}, "share_of_the_face_hidden_from_above": 1.0, "widest_opening_from_above_Å": 0.0, "widest_opening_with_one_missing_Å": 1.2, "energy_of_adding_the_first_eV": {"r²SCAN+rVV10": -1.26, "rev-vdW-DF2": -1.15, "optB88-vdW": -1.21, "HSE06-D3(BJ)": -1.46, "spread": "0.31 eV (25%)"}, "loss_by_heat": {"equation": "C₄H₉S* → C₄H₈ + SH*", "reaction_energy_with_the_by_product_in_the_gas_eV": {"r²SCAN+rVV10": 1.5, "rev-vdW-DF2": 1.35, "optB88-vdW": 1.53, "HSE06-D3(BJ)": 1.52, "spread": "0.18 eV (12%)"}, "vibrations": "calculated", "log10_rate_per_molecule_per_second": {"r²SCAN+rVV10": [-14.8, -9.5, -5.8], "rev-vdW-DF2": [-14.6, -9.3, -5.7], "optB88-vdW": [-15.3, -9.9, -6.2], "HSE06-D3(BJ)": [-20.5, -14.1, -9.7], "spread": [5.9, 4.8, 4.0]}}, "loss_by_H₂": {"equation": "C₄H₉S* + H₂ → BuSH + H*", "doubts": ["Some of these results are doubtful; see the notes after them."], "reaction_energy_with_the_by_product_in_the_gas_eV": {"r²SCAN+rVV10": 1.47, "rev-vdW-DF2": 1.38, "optB88-vdW": 1.64, "HSE06-D3(BJ)": 1.57, "ωB97M-V": 1.73, "spread": "0.35 eV (24%)"}, "vibrations": "calculated", "log10_rate_per_molecule_per_second": {"r²SCAN+rVV10": [-15.7, -11.9, -9.3], "rev-vdW-DF2": [-16.3, -12.4, -9.7], "optB88-vdW": [-17.0, -13.0, -10.2], "HSE06-D3(BJ)": [-17.6, -13.4, -10.6], "ωB97M-V": [-20.9, -16.1, -12.8], "spread": [5.2, 4.2, 3.5]}, "notes_on_the_results": {"doubts": ["A stretch of its way has no located saddle, and a higher one may lie there.", "This is of H₂'s binding. No bound state of the whole molecule was found."]}}}, "SiOCH": {"no_layer": "No layer was built, since by r²SCAN+rVV10 the whole molecule leaves within a second even at 100 °C, and no reaction that was found would leave a lasting product within an hour at 1 kPa and up to 400 °C."}}, "precursor_on_a_full_layer": {"oxidised Cu": {"cell": "1.43 nm², with 216 atoms in the slab and its layer, 1×1 k-points and a cutoff of 540 eV", "doubts": ["Some of these results are doubtful; see the notes after them."], "not_searched": ["The layer leaves no site for scission of one of its C–H bonds.", "The clean face's reaction Ru(EtCp)₂ → Ru(EtCp)* + EtCp* wasn't searched here.", "The clean face's reaction O–H* + Ru(EtCp)₂ → O–Ru(EtCp)* + EtCpH wasn't searched here."], "whole_molecule": {"held_by": "no bond or hydrogen bond, going by distances", "shortest_distances_Å": {"its H to an inhibitor's H": 2.28}, "height_of_its_Ru_above_the_undisturbed_layer's_highest_heavy_atom_Å": 3.9, "bader_charge_of_the_bound_molecule_e": 0.01, "binding_energy_eV": {"r²SCAN+rVV10": -0.52, "rev-vdW-DF2": -0.48, "optB88-vdW": -0.73, "HSE06-D3(BJ)": -0.54, "spread": "0.25 eV (48%)"}, "vibrations": "estimated", "desorption": {"log10_rate_constant_per_second": {"r²SCAN+rVV10": ["at once", "at once", "at once"], "rev-vdW-DF2": ["at once", "at once", "at once"], "optB88-vdW": [10.8, 12.3, "at once"], "HSE06-D3(BJ)": ["at once", "at once", "at once"]}}}, "notes_on_the_results": {"doubts": ["The bound precursor comes within 2.5 Å of its periodic image, so its energy includes that contact."]}}}, "precursor_on_a_layer_with_one_molecule_missing": {"oxidised Cu": {"cell": "1.43 nm², with 204 atoms in the slab and its layer, 1×1 k-points and a cutoff of 540 eV", "not_searched": ["The clean face's reaction Ru(EtCp)₂ → Ru(EtCp)* + EtCp* wasn't searched here.", "The clean face's reaction O–H* + Ru(EtCp)₂ → O–Ru(EtCp)* + EtCpH wasn't searched here.", "The products of scission of one of its C–H bonds didn't keep their bonds as DFT relaxed them."], "whole_molecule": {"held_by": "no bond or hydrogen bond, going by distances", "shortest_distances_Å": {"its H to an inhibitor's H": 2.22}, "height_of_its_Ru_above_the_undisturbed_layer's_highest_heavy_atom_Å": 1.4, "bader_charge_of_the_bound_molecule_e": 0.01, "binding_energy_eV": {"r²SCAN+rVV10": -0.71, "rev-vdW-DF2": -0.61, "optB88-vdW": -0.95, "HSE06-D3(BJ)": -0.67, "spread": "0.34 eV (48%)"}, "vibrations": "estimated", "desorption": {"log10_prefactor_per_second_at_250_C": 18.2, "log10_rate_constant_per_second": {"r²SCAN+rVV10": [11.1, 12.5, "at once"], "rev-vdW-DF2": [12.3, "at once", "at once"], "optB88-vdW": [8.3, 10.2, 11.5], "HSE06-D3(BJ)": [11.5, 12.8, "at once"], "spread": [4.0, null, null]}}}}}, "comparison": {"about": "These are calculated steps on ideal slabs, and no forecast of whether or where a film grows, even where the methods agree. A rule that we built on such steps called 22 of 50 published cases of selective deposition rightly (44%), where always saying “no selectivity” gets 25. What follows comes from the same states as the rates above. The precursor's uptake is how often an empty site gains it for at least a second. Where the bound molecule stays that long, every collision is assumed to count, less any that a calculated saddle before that state turns back. Otherwise it's the collisions times the chance of its likeliest reaction that leaves its central atom there. It has a range where a product can fall back or carry that atom off, or where the whole molecule, if it ignored its neighbours, would fill most sites but leaves within a second, as the further step that uses that state up takes a second or no time. Where r²SCAN+rVV10 has a by-product leave within that second, its calculated exit is the further step, and gives no range. By our own criterion the inhibitor stays where a lone molecule takes the layer's form within 100 s at 100 Pa, and then can't return to the gas within a second. A form that loses an H to a metal, or an acidic one to a bare metallic nitride's N or a metal's adsorbed O (whose hop to the metal is assumed), stays instead unless it's over 0.2 eV uphill in free energy, with that H adsorbed or gone as H₂ at 0.1 Pa, and always where we lack the H's energy. The layer is then taken to be complete, unless heat removes one of its molecules, or takes one over the top of a scission on a metal (other than a β hydrogen's), within a second, which may only thin it, and the precursor then has no rate. Nor has it where a form that wouldn't last crosses such a top, or loses one of two fragments other than H, sooner than it returns to the gas. Otherwise, where no form stays the surface is taken to be clean, though a few molecules may still break there, and where only another form does, whose layer wasn't calculated, the precursor has no rate. A layer is full by our own cut-off on what a further molecule gains, and a missing molecule's site is as it was before the inhibitor came. Further bonds, cross-links and reactions of a molecule's leftover ligands are left out, and only a few sorts of loss were searched. A form that has given off a by-product is assumed not to return, though on a hydroxylated oxide it might, by taking a neighbouring OH's proton.", "the_inhibitor's_fate": {"oxidised Cu": {"r²SCAN+rVV10": ["stays", "stays", "stays"], "rev-vdW-DF2": ["stays", "stays", "stays"], "optB88-vdW": ["stays", "stays", "stays"], "HSE06-D3(BJ)": ["stays", "stays", "stays"]}, "SiOCH": {"r²SCAN+rVV10": ["reacts too slowly to stay", "reacts too slowly to stay", "reacts too slowly to stay"], "rev-vdW-DF2": ["reacts too slowly to stay", "reacts too slowly to stay", "reacts too slowly to stay"], "optB88-vdW": ["reacts too slowly to stay", "reacts too slowly to stay", "reacts too slowly to stay"], "HSE06-D3(BJ)": ["reacts too slowly to stay", "reacts too slowly to stay", "reacts too slowly to stay"], "ωB97M-V": ["reacts too slowly to stay", "reacts too slowly to stay", "reacts too slowly to stay"]}}, "log10_of_the_precursor's_uptake_on_oxidised Cu_over_that_on_SiOCH": {"without the inhibitor": {"r²SCAN+rVV10": ["9.0 to 12.9", 9.8, 7.6], "rev-vdW-DF2": ["6.9 to 9.8", 7.1, 5.4], "optB88-vdW": ["4.8 to 8.5", 6.1, 4.5], "HSE06-D3(BJ)": ["10.4 to 22.8", 10.2, 8.0], "spread": [14.3, 4.1, 3.5]}}, "at_250_C": {"the inhibitor": "By r²SCAN+rVV10, on oxidised Cu the inhibitor stays, and on SiOCH it reacts too slowly to stay.", "without the inhibitor": "By r²SCAN+rVV10, on oxidised Cu the precursor is taken up by reacting (Ru(EtCp)₂ → C₁₄H₁₇Ru* + H*, by C–H scission, and then H₂O leaves to the gas, taking the face's OH with it), at about 10^-5 s⁻¹. On oxidised Cu part of that reaction's way has no calculated top, so the rate may be too high. On SiOCH the precursor is taken up by reacting (O–H* + Ru(EtCp)₂ → O–Ru(EtCp)* + EtCpH), at under 10^-10 s⁻¹. On SiOCH part of that reaction's way has no calculated top, so the rate may be too high. Its calculated uptake is at least tenfold faster on oxidised Cu by all 4 methods. It's under 10^-4 s⁻¹ on both by all 4 methods."}}, "run_times": {"about": "Measured hours of all the calculations that this pair draws on, most of which other records share. A card is a GPU.", "programs": ["dft", "dft", "PET-MAD-S 1.6.0", "simple-dftd3 1.7"], "r²SCAN+rVV10": {"core_hours": 839.01, "card_hours": 0.04}, "rev-vdW-DF2": {"core_hours": 39.49}, "optB88-vdW": {"core_hours": 41.35}, "HSE06-D3(BJ)": {"core_hours": 19.79, "card_hours": 0.46}, "ωB97M-V": {"core_hours": 0.74, "card_hours": 0.23}, "searches, and other runs": {"core_hours": 444.22, "card_hours": 0.28}}}